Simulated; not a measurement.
{"formula": "YSc2Ir3", "space_group": "P4/mmm", "property": "Bader charges", "method": {"name": "r²SCAN, with Bader's analysis of the density", "program": "our DFT code", "known_error": "In our tests on over 100 crystals, our DFT code's and VASP's mean charges of an element differed by 0.01 e in the median, and by about 0.3 e at most, in perchlorates, where our DFT code's match a calculation with all the electrons."}, "notes": ["Sites are numbered by element in the order of the structure's list, and are given only where an element's atoms differ by 0.05 e or more.", "A Bader charge is not an oxidation state: in a salt it's usually smaller, and in an alloy it also counts how the atoms share the space.", "Our own script averages the atoms' charges, and gives any maximum of the density on a bond between two like atoms of a non-metal or metalloid to those atoms.", "Electrons between the atoms, as in an electride, count as an atom's unless the density has a maximum there.", "The values leave out spin–orbit coupling."], "values": {"mean_charges_e": {"Y": 1.66, "Sc": 1.64, "Ir": -1.65}, "charges_of_unlike_sites_e": {"Ir1": -1.6, "Ir2": -1.67}, "mean_basin_volumes_Å3": {"Y": 13.4, "Sc": 9.5, "Ir": 24.5}}, "structure": {"cell": {"a": 3.231, "c": 10.139}, "sites": [["Y", "1a", 0, 0, 0], ["Sc", "2g", 0, 0, 0.3399], ["Ir", "1d", 0.5, 0.5, 0.5], ["Ir", "2h", 0.5, 0.5, 0.1854]], "relaxed_in": "r²SCAN", "starting_structure": "a calculated one from the Alexandria database"}, "ground_state": {"method": "r²SCAN", "program": "our DFT code", "energy_above_hull_meV_per_atom": 24, "magnetic_order": "none"}, "run_times": {"this_property": ["Our DFT code, r²SCAN single point with Bader charges (6 atoms, 864 k-points): 15 s on 4 vCPUs (AMD EPYC)."]}}